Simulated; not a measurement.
{"formula": "MoMn4SiC", "space_group": "Cmc2_1", "property": "orbital make-up of the electronic states", "method": {"name": "r²SCAN, with Löwdin's projections of the states", "program": "our DFT code", "known_error": "In our tests on 61 crystals, our DFT code and VASP agreed within 0.05 eV on a centre and 1 point on a share nine times in ten, but another choice of orbitals often changes a share by 10 to 60% of itself, and typically moves a centre by 0.1 eV, or by 0.3 for an early metal's d and 0.7 for a metal's p."}, "notes": ["Our DFT code projects the states on free atoms' orbitals, made orthogonal by Löwdin's method, and our own script averages over energy, so counts and shares are approximate.", "A shell's centre is the mean energy of the middle 80% of its filled states, over all its element's atoms, and its marks are the means around their 10% and 90% points. Its count includes its share of the bonds, so a formally empty shell has one too.", "Energies are from the Fermi level, and states are counted down to −12 eV, or −17 for Mo 4d, Si 3p and C 2p. A shell may have gaps between its marks, so its centre is a mean and needn't be a level. Weight in a distant band can pull a mark far out, and the centre too.", "Densities of states are of both spins, and are converged to about 5%, except beside narrow peaks and in dips. Those at the Fermi level are averaged over about 0.1 eV, so beside a steep edge they take in its tail.", "The rest of the states lies in shells that aren't named, such as most elements' outer s, or in no orbital, as between the atoms. Most metals' empty p shells aren't projected on, so their neighbours' counts and shares take in part of that weight.", "The remaining notes are on the crystal's structure and ground state.", "r²SCAN can give a metal moments that are too large, or that the real one lacks, and can choose the wrong order.", "r²SCAN's large moments on Mn made several metals' volumes over 5% too large in our tests."], "values": {"filled_shells": {"Mo 4d": {"electrons_per_atom": 5.4, "centre_eV": -2.77, "lower_mark_eV": -6.1, "upper_mark_eV": -0.7}, "Mn 3d": {"electrons_per_atom": 5.7, "centre_eV": -2.63, "lower_mark_eV": -5.1, "upper_mark_eV": -0.8}, "Si 3p": {"electrons_per_atom": 3.2, "centre_eV": -4.3, "lower_mark_eV": -6.5, "upper_mark_eV": -1.5}, "C 2p": {"electrons_per_atom": 3.5, "centre_eV": -5.05, "lower_mark_eV": -6.7, "upper_mark_eV": -1.9}}, "states_at_the_fermi_level_per_eV_per_atom": 0.26, "mean_states_per_eV_per_atom_in_ranges_from_the_fermi_level": {"−1.5 to 0 eV": 0.79, "−0.3 to 0 eV": 0.37, "0 to 0.3 eV": 0.39, "0 to 1.5 eV": 0.7}, "shares_at_the_fermi_level_percent": {"Mn 3d": 60, "Mo 4d": 23, "Si 3p": 4, "C 2p": 3, "the rest": 10}, "states_at_the_fermi_level_per_eV_per_atom_of_its_element": {"Mo 4d": 0.42, "Mn 3d": 0.27, "Si 3p": 0.066, "C 2p": 0.058}}, "structure": {"cell": {"a": 10.36, "b": 8.178, "c": 7.674}, "sites": [["Mo", "8b", 0.1502, 0.1627, 0], ["Mn", "4a", 0, 0.045, 0.3137], ["Mn", "4a", 0, 0.3718, 0.8098], ["Mn", "8b", 0.1225, 0.322, 0.3109], ["Mn", "8b", 0.1229, 0.4976, 0.5598], ["Mn", "8b", 0.1506, 0.1657, 0.6189], ["Si", "8b", 0.2495, 0.0803, 0.3092], ["C", "4a", 0, 0.3115, 0.5162], ["C", "4a", 0, 0.3166, 0.1027]], "relaxed_in": "r²SCAN", "starting_structure": "a calculated one from the Materials Project"}, "ground_state": {"method": "r²SCAN", "program": "our DFT code", "energy_above_hull_meV_per_atom": 11, "magnetic_order": "ferrimagnetic"}, "notes_on_the_results": {"notes": ["Within 1.5 eV of the Fermi level the density of states, per eV and atom and averaged over about 0.1 eV, is highest (1.13) at −1.05 eV. Within 1.5 eV of the Fermi level it is lowest (0.26) at the Fermi level."]}, "run_times": {"this_property": ["Our DFT code, r²SCAN single point with density of states (28 atoms, 180 k-points, 900-point k-mesh for the density of states, spin-polarised): 15 min on 16 vCPUs (Intel Xeon)."]}}